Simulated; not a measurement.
{"formula": "SrRhTeO6", "space_group": "P312", "property": "phonon spectrum", "method": {"name": "harmonic phonons by finite displacements in r²SCAN", "program": "The DFT code for the forces and phonopy 4.13 for the dynamical matrices, with our own scripts for the force constants, their interpolation and the sums", "known_error": "In our tests of r²SCAN on magnetic insulators, mostly with a U, the highest optical frequency at Γ, without any longitudinal shift, was typically 1% from the measured one and at worst 35% (17 crystals), and the entropy, which lacks the spins' part, up to 22% too low (4). Those tests had phonopy's usual interpolation, and not this one, which hasn't been tested against measurement. It's least sure for the softest sound waves, which it can make too stiff or too soft, and so for the displacements, above all in layers, chains or molecules."}, "notes": ["The force constants are from frozen waves at 6 distinct wavevectors, on a superlattice that is at least 10 Å across.", "Its magnetic state has less symmetry than its space group, as has any distortion that comes with it, which can split modes, and where it makes two kinds of one named point, the softer is listed.", "The LO–TO splitting is from Born charges and ε∞ found by perturbation theory with PBEsol+U, on the crystal as relaxed in PBEsol+U, with a U of 3.5 eV on Rh, so the longitudinal modes and the highest frequency are less sure than the rest.", "The optical frequencies at Γ are without the shift of the longitudinal modes.", "The sums over the modes are given whether or not the crystal survives to each temperature, and leave out anharmonicity, thermal expansion and the spins' part.", "An instability between the calculated wavevectors could be missed, as could a weak one to a uniform strain.", "The Debye temperature is that of a Debye spectrum with the same mean frequency, and can lie far from the usual one, which rests on the sound waves.", "The values leave out spin–orbit coupling.", "The remaining notes are on the crystal's structure and ground state.", "The magnetic orders were compared without spin–orbit coupling, which is strong on Rh, and can change which is lowest.", "r²SCAN can choose the wrong magnetic order, or give one to a crystal that really has none."], "caution": "The crystal's structure or ground state is in some doubt; see the notes after the results.", "structure": {"cell": {"a": 5.209, "c": 5.4}, "sites": [["Sr", "1a", 0, 0, 0], ["Rh", "1d", "1/3", "2/3", 0.5], ["Te", "1f", "2/3", "1/3", 0.5], ["O", "6l", 0.3778, 0.0073, 0.7012]], "relaxed_in": "r²SCAN", "starting_structure": "a calculated one, made by putting other elements into a structure from the Materials Project or the Crystallography Open Database and relaxing it with the learned potential PET-OMat"}, "values": {"has_imaginary_modes": false, "highest_frequency_cm-1": 700, "optical_frequencies_at_gamma_cm-1": [124, 128, 141, 188, 212, 222, 250, 285, 291, 317, 325, 329, 458, 476, 508, 543, 548, 560, 588, 611, 636, 668, 675, 682], "highest_longitudinal_frequency_at_gamma_cm-1": 696, "frequencies_at_zone_boundary_cm-1": {"L": [57, 72, 113, 122, 131, 141, 192, 206, 210, 242, 254, 280, 291, 326, 352, 485, 506, 507, 548, 550, 583, 608, 611, 640, 663, 677, 682], "A": [63, 64, 95, 108, 111, 185, 187, 202, 211, 255, 282, 292, 318, 326, 332, 464, 480, 508, 547, 547, 567, 594, 611, 662, 673, 677, 700], "M": [63, 84, 109, 114, 132, 143, 191, 200, 219, 242, 253, 287, 291, 325, 349, 484, 504, 513, 536, 558, 590, 591, 623, 630, 664, 669, 700]}, "dispersion_cm-1": {"(ζ, 0, 0)": {"ζ = 0": [0, 0, 0, 125, 135, 142, 191, 215, 223, 250, 291, 299, 321, 327, 331, 472, 505, 540, 544, 550, 581, 599, 616, 638, 672, 676, 686], "ζ = 1/4*": [43, 64, 109, 115, 133, 141, 171, 215, 226, 252, 270, 298, 306, 331, 345, 476, 496, 518, 550, 566, 585, 602, 615, 631, 667, 674, 687], "ζ = 1/2": [67, 86, 109, 114, 131, 140, 187, 225, 229, 244, 256, 276, 294, 341, 355, 478, 484, 515, 555, 569, 590, 603, 614, 625, 662, 674, 687]}, "(ζ, ζ, 0)": {"ζ = 0": [0, 0, 0, 127, 136, 142, 189, 213, 224, 250, 288, 293, 324, 326, 335, 462, 507, 527, 543, 549, 587, 599, 627, 638, 669, 676, 693], "ζ = 1/3*": [88, 94, 111, 120, 125, 141, 190, 202, 219, 242, 260, 293, 302, 322, 354, 478, 493, 516, 538, 571, 591, 599, 617, 623, 661, 674, 691], "ζ = 1/2": [67, 86, 109, 114, 131, 140, 187, 225, 229, 244, 256, 276, 294, 341, 355, 478, 484, 515, 555, 569, 590, 603, 614, 625, 662, 674, 687]}, "(0, 0, ζ)": {"ζ = 0": [0, 0, 0, 124, 128, 178, 188, 212, 222, 259, 286, 291, 317, 325, 329, 458, 476, 512, 544, 548, 560, 588, 611, 668, 675, 682, 692], "ζ = 1/4*": [40, 42, 65, 118, 122, 182, 189, 206, 216, 257, 286, 291, 318, 325, 331, 461, 478, 510, 545, 547, 563, 591, 611, 665, 674, 679, 696], "ζ = 1/2": [63, 64, 95, 108, 111, 185, 187, 202, 211, 255, 282, 292, 318, 326, 332, 464, 480, 508, 547, 547, 567, 594, 611, 662, 673, 677, 700]}}, "density_of_states": {"bin_width_cm-1": 40, "percent_of_modes": [0, 5, 9, 8, 5, 8, 7, 7, 7, 0, 0, 3, 8, 5, 9, 7, 9, 4]}, "mean_frequency_cm-1": 374, "mean_frequency_by_element_cm-1": {"Sr": 127, "Rh": 266, "Te": 242, "O": 454}, "debye_temperature_of_the_mean_frequency_K": 717, "widest_gap_cm-1": 98, "branch_groups": [{"branches": 15, "range_cm-1": [0, 360], "kinetic_energy_percent": {"O": 46, "Sr": 20, "Te": 17, "Rh": 17}}, {"branches": 12, "range_cm-1": [458, 700], "kinetic_energy_percent": {"O": 92}}], "zero_point_energy_meV_per_atom": 69.5, "vibrational_free_energy_meV_per_atom": {"50 K": 69, "100 K": 68, "200 K": 58, "298 K": 42, "600 K": -43, "1000 K": -211}, "vibrational_entropy_J_per_K_mol_atoms": {"50 K": 1.5, "100 K": 5.1, "200 K": 12.6, "298 K": 19.3, "600 K": 34.0, "1000 K": 46.1}, "isochoric_heat_capacity_J_per_K_mol_atoms": {"50 K": 3.1, "100 K": 7.7, "200 K": 14.5, "298 K": 18.6, "600 K": 22.9, "1000 K": 24.2}, "isochoric_specific_heat_at_298_K_J_per_g_K": 0.404, "mean_on_site_force_constant_N_per_m": {"Sr": 96, "Rh": 587, "Te": 658, "O": 227}, "rms_displacement_along_one_axis_at_298_K_Å": {"Sr": 0.087, "Rh": 0.065, "Te": 0.065, "O": 0.09}, "rms_displacement_along_one_axis_at_0_K_Å": {"Sr": 0.041, "Rh": 0.031, "Te": 0.03, "O": 0.056}, "rms_displacement_by_axis_at_298_K_Å": {"Sr": {"c": 0.075, "perpendicular to c": 0.092}, "Rh": {"c": 0.075, "perpendicular to c": 0.06}, "Te": {"c": 0.075, "perpendicular to c": 0.06}, "O": {"c": 0.094, "perpendicular to c": 0.087}}}, "ground_state": {"method": "r²SCAN", "program": "dft", "energy_above_hull_meV_per_atom": 9, "magnetic_order": "ferromagnetic", "kind_of_order_is_decided_in_this_method": false}, "notes_on_the_results": {"notes": ["For the interpolation, each force constant, apart from the dipoles' part, which is summed by Ewald's method, is shared among its pair's periodic images, with weights that fall as the seventh power of their distance, and the shares are then adjusted to meet Born and Huang's conditions of rotational invariance and zero stress. That leaves the modes at the superlattice's own wavevectors as they were calculated.", "The zone's boundary is listed only where a wave doubles the cell. The softest mode there has 39% of its kinetic energy on Sr, 25% on Te, 20% on O and 15% on Rh, and moves the atoms mostly perpendicular to c. Sr moves furthest.", "The forces are those of its calculated ferromagnetic order at 0 K.", "The dispersion's lines are in the reciprocal axes of the conventional cell, and run from Γ up to the wave that doubles the primitive cell. A point with * is interpolated, which is least sure for the lowest branches, and can make a real mode imaginary, or an imaginary one real. At ζ = 0 the longitudinal modes have their shift for that direction. The moments make some equivalent directions unlike. Each line is only one of those, and its indices don't say which.", "The remaining notes are on the crystal's structure and ground state.", "The magnetic order is undecided, since the lowest states are too close to rank with confidence.", "A distortion to a lower symmetry strains the crystal by up to 1.4% and shifts atoms by up to 0.05 Å, which is averaged out in the structure that is given.", "Without a U, the gap in r²SCAN of a compound with moments on an open d shell can be several times too narrow."]}, "run_times": {"this_property": ["r²SCAN single point, 128 runs (spin-polarised): from 18 s (9 atoms, 480 k-points) to 76 s (18 atoms, 240 k-points) on 16 vCPUs (AMD EPYC), summing to 89 min.", "PBEsol+U single point, 5 runs (9 atoms, spin-polarised): from 7 s (45 k-points, light settings) to 36 s (384 k-points) on 4 vCPUs (AMD EPYC), summing to 72 s.", "PBEsol+U search for the lowest filling of the orbitals, 2 runs (9 atoms, 3×3×3 k-mesh, spin-polarised, light settings): 8 to 25 s each on 4 vCPUs (AMD EPYC).", "PBEsol+U relaxation, 2 runs (9 atoms, spin-polarised): 15 s (300 k-points, 2 steps) and 19 s (144 k-points, 9 steps) on 16 vCPUs (AMD EPYC).", "PBEsol+U single point with band energies (9 atoms, 300 k-points, bands at 273 k-points, spin-polarised): 21 s on 16 vCPUs (AMD EPYC).", "PBEsol+U single point with band energies (9 atoms, 300 k-points, bands at 13 k-points, spin-polarised): 34 s on 4 vCPUs (AMD EPYC).", "PBEsol+U DFPT permittivity and Born charges with their ground state (9 atoms, 300 k-points, further k-points of its own for the field's response, spin-polarised): 40 s on 16 vCPUs (AMD EPYC).", "phonopy, phonon spectrum and thermal properties from given force constants (9 atoms): 3 s on 4 vCPUs (AMD EPYC).", "phonopy, phonon spectrum and thermal properties from given force constants (9 atoms): 23 s on 1 vCPU (Intel Xeon).", "phonopy, phonon density of states from given force constants (9 atoms): 9 s on 1 vCPU (Intel Xeon).", "phonopy, phonon dispersion from given force constants (9 atoms): 1 s on 1 vCPU (Intel Xeon).", "Together these used 24 vCPU-hours."]}}